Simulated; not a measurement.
{"formula": "C13H11N3O5", "space_group": "P2_1", "property": "Bader charges", "method": {"name": "r²SCAN+rVV10, with Bader's analysis of the density", "program": "our DFT code", "known_error": "In our tests on over 100 crystals, our DFT code's and VASP's mean charges of an element differed by 0.01 e in the median, and by about 0.3 e at most, in perchlorates, where our DFT code's match a calculation with all the electrons."}, "notes": ["Sites are numbered by element in the order of the structure's list, and are given only where an element's atoms differ by 0.05 e or more.", "A Bader charge is not an oxidation state: in a salt it's usually smaller, and in an alloy it also counts how the atoms share the space.", "Our own script averages the atoms' charges, and gives any maximum of the density on a bond between two like atoms of a non-metal or metalloid to those atoms.", "The remaining notes are on the crystal's structure and ground state.", "In a crystal of molecules, the gap in r²SCAN+rVV10 was typically 35 to 45% narrower than by G₀W₀ in our tests."], "caution": "The crystal's structure or ground state is in some doubt; see the notes after the results.", "values": {"mean_charges_e": {"C": 0.31, "H": 0.17, "O": -0.84, "N": -0.54}, "charges_of_unlike_sites_e": {"C1": 0.01, "C2": 0.63, "C3": 1.53, "C4": 0.38, "C5": 0.56, "C6": 0.6, "C7": 0.33, "C8": -0.04, "C9": 0.04, "C10": -0.03, "C11": -0.03, "C12": 0.01, "C13": -0.02, "H1": 0.07, "H2": 0.07, "H3": 0.06, "H4": 0.53, "H5": 0.62, "H6": 0.08, "H7": 0.06, "H8": 0.1, "H9": 0.07, "H10": 0.09, "H11": 0.08, "O1": -0.5, "O2": -1.26, "O3": -1.16, "O4": -0.47, "O5": -0.8, "N1": 0.31, "N2": -0.58, "N3": -1.36}, "mean_basin_volumes_Å3": {"C": 9.0, "H": 5.8, "O": 15.7, "N": 11.5}}, "structure": {"cell": {"a": 8.434, "b": 7.127, "c": 10.434, "beta": 106.79}, "sites": [["C", "2a", 0.0397, 0, 0.3634], ["C", "2a", 0.0898, 0.4356, 0.757], ["C", "2a", 0.1543, 0.9196, 0.0536], ["C", "2a", 0.1502, 0.2507, 0.7938], ["C", "2a", 0.2706, 0.2666, 0.9136], ["C", "2a", 0.2895, 0.0671, 0.1175], ["C", "2a", 0.3497, 0.7679, 0.2171], ["C", "2a", 0.3691, 0.3667, 0.5851], ["C", "2a", 0.3744, 0.1349, 0.0113], ["C", "2a", 0.4079, 0.9522, 0.2246], ["C", "2a", 0.4281, 0.1833, 0.5953], ["C", "2a", 0.4296, 0.6295, 0.3048], ["C", "2a", 0.451, 0.5037, 0.6765], ["H", "2a", -0.0166, 0.4446, 0.5461], ["H", "2a", 0.0416, 0.1528, 0.366], ["H", "2a", 0.1603, 0.9477, 0.3607], ["H", "2a", 0.1292, 0.6366, 0.0884], ["H", "2a", 0.1284, 0.2727, 0.1128], ["H", "2a", 0.2599, 0.4044, 0.5051], ["H", "2a", 0.3636, 0.0793, 0.5235], ["H", "2a", 0.382, 0.4874, 0.2975], ["H", "2a", 0.4052, 0.6468, 0.6686], ["H", "2a", 0.4058, 0.015, -0.0414], ["H", "2a", 0.489, 0.2058, 0.0658], ["O", "2a", -0.0473, 0.0836, 0.6451], ["O", "2a", 0.0254, 0.9494, 0.9634], ["O", "2a", 0.2265, 0.2162, 0.1758], ["O", "2a", 0.19, 0.9493, 0.7367], ["O", "2a", 0.2824, 0.4471, 0.9477], ["N", "2a", 0.095, 0.0831, 0.7211], ["N", "2a", 0.1703, 0.5551, 0.8475], ["N", "2a", 0.2004, 0.7543, 0.1143]], "relaxed_in": "r²SCAN+rVV10", "starting_structure": "a measured one from the Crystallography Open Database"}, "ground_state": {"method": "r²SCAN+rVV10", "program": "our DFT code", "energy_above_hull_meV_per_atom": 370, "magnetic_order": "none"}, "notes_on_the_results": {"notes": ["The basins leave out 2% of the cell, where the density is under 0.001 electrons per bohr³.", "The remaining notes are on the crystal's structure and ground state.", "The crystal's relaxation moved far from the starting structure.", "Its volume ends 7% smaller and its cell's c ends 7% shorter than in the measured structure from which it began. The calculation leaves out thermal and zero-point expansion."]}, "run_times": {"this_property": ["Our DFT code, r²SCAN+rVV10 single point with Bader charges (64 atoms, 72 k-points): 89 s on 16 vCPUs (Intel Xeon)."]}}